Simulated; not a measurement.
{"film": "amorphous In–Ga oxide (In:Ga = 1:5)", "defect": "an oxygen vacancy", "series": "Oxygen vacancies in amorphous In–Ga oxide (In:Ga = 1:5), from site to site", "method": "Plane-wave PAW DFT in our DFT code, at the one k-point (¼, ¼, ¼) and at the film's own fixed lattice. r²SCAN found the structures, with the middle of a smooth cutoff at 330 eV in the searches and then at 540 eV. HSE06, DD-PBE0 and HISS are single points at those structures, at 510 eV. DD-PBE0 has 1/ε∞ = 0.298 of exact exchange, by the film's calculated ε∞, and HISS is a double range-separated hybrid. An even number of electrons was relaxed without spin, and then tested for a lower magnetic state in r²SCAN, but in the hybrids only at saddles with a narrow gap. \"HSE06, relaxed\" is no single point, but has each structure converged again in HSE06. At each charge DFT relaxed starting structures about the site, and for a full shell that stayed there a learned potential proposed more. The lowest form at the site was taken, which needn't be the lowest in the cell. Where hops were searched, it then settled, step by step, into any lower minimum that it reaches with its electrons kept, either over less than 0.2 eV or, if that minimum is no hop away, by a way no higher than its lowest hop. Values are for the settled form unless they say otherwise. A vacancy lies at that O site of the perfect film which is left over when all O are matched to those by the least movement, so it can move while trapped electrons stay on some of the same metals. An ionised one often settles at another site, and its main level then includes that move. Annealing, which wasn't done, would let an ionised one find lower sites and the glass close up further about it, and so raise its levels. A formation energy has the Fermi level at the conduction edge, counts O from ½O₂ and H from ½H₂ at rest, and has Kumagai and Oba's correction for a charge's images. A level (q/q′) is the Fermi level at which those charges tie. Levels are counted from the same method's conduction edge in the perfect cell, with its atoms at rest, so a negative one is in the gap and a positive one in the band. That edge is at Γ, from a 2×2×2 mesh. Electrons that spread over more than a quarter of the atoms are the band's, and give no value. Atoms' shares and charges, lengths and harmonic wavenumbers are r²SCAN's. A free energy adds the ideal gas and three modes for each atom that comes or goes, and no other change in the film's vibrations or edges. To see whether the glass itself had relaxed, each full shell's form was undone, with any missing O put back in the best of up to 25 holes. A form one hop away wasn't, and may include such a gain. It's the end of one of the lowest few hops, and others may end lower. In, Ga and Zn count as bonded to O within 2.65, 2.35 and 2.5 Å, and to H within 2.45, 2.2 and 2.25. A bond to O is broken or made if it passes that by 0.15 Å on both sides. Coordinates are in Å from the O, the vacant site, the H or the middle of two H.", "film's_making": "The film is modelled by 8 cubic, periodic and stoichiometric cells of 180 atoms, with no surface and no hydrogen of their own. A learned potential cooled each from a melt, at 10 K/ps from 1,900 to 700 K, at no pressure. r²SCAN relaxed the cells to zero pressure, though a cube keeps a shear stress of about 1 GPa, and aged them: it put a vacancy (neutral, and +2) or a proton at each O, or a hydride beside each metal atom, relaxed, undid that and relaxed again, and kept any form that was over 0.04 eV lower with no O–O or metal–metal bond. A wider search can still find lower ones. A sputtered or ALD film isn't made so, and its structure may differ.", "known_errors": "At 34 sites r²SCAN's search was repeated with twice the effort and another seed. Of their 60 forms, 49 kept their energy within 0.05 eV. Seven came out lower, by up to 0.4 eV (about 30% of r²SCAN's gap), and four higher, by up to 0.75. Forms in five compositions were relaxed again in cells eight times as large, in r²SCAN at the lower cutoff and with no new search. Some bare vacancies then gave their electrons to the band, and fell by 0.4 to 1.5 eV (30% of r²SCAN's gap or more), so the small cell can hold forms that a film wouldn't. They were all three neutral ones whose filled level lay within 0.3 eV of the conduction edge, three of 13 from there to 0.7, and seven of nine at +1 within 0.6, but none of 13 deeper forms. With electrons kept at the defect, 39 levels moved by 0.05 eV (root mean square; 4% of that gap), and 81 formation energies by 0.06, but 20 others, in which more than five atoms move over 0.5 Å, by 0.18 (15%). At the same structures, 16 r²SCAN levels differed in VASP by 0.04 eV, and 40 formation energies by 0.07 (root mean squares; 3 and 5% of the gap). From each method's conduction edge, 29 levels lay on average 0.57 eV higher in r²SCAN than in the RPA with G₀W₀'s edge, and 0.40 higher in HSE06 (19 and 14% of G₀W₀'s gap). DD-PBE0's and HISS's differed from the RPA's by 2 and 5% of it (root mean squares), though their gaps are 17% wider. Where the ionised vacancy barely stays at its site, how far it settles depends on the search. ", "lab_check": "We found no measured thermodynamic level or formation energy of this defect in an amorphous film, so those and their trends with composition are unchecked. In crystalline ZnO, each method makes the vacancy deep, with no stable +1 charge, as is observed. Its filled level's depth there was 32% (1.0 eV) less than its absorption peak's energy in HSE06, which misses our bar of 0.8 eV, and 9 to 11% less in DD-PBE0 and HISS. With no bar set, 53 neutral vacancies' filled levels in amorphous InGaZnO₄ were compared with the mean optical depths of states in two sorts of transistor, which were put down to vacancies only by comparison with DFT. On average HSE06's were 17 and 31% too shallow, DD-PBE0's 36 and 13% too deep, and HISS's within 15%. HSE06's gap of amorphous InGaZnO₄ is 21% under measured ones, and DD-PBE0's and HISS's are 8 to 9% over.", "cell": {"atoms": "In12 Ga60 O108", "side_Å": 12.96, "film's_density_g/cm³": 5.5}, "site": "cell 5, site 128 (InGa2), an O that was chosen at random, apart from its cell's others", "that_O_in_the_perfect_film": {"its_metals_(and_how_many_O_each_has)": "Ga at 1.82 Å (4 O), Ga at 1.94 Å (5 O), In at 2.08 Å (6 O)", "Bader_charge_e": -1.31, "electron's_potential_energy_over_the_mean_at_O_eV": 0.19, "atoms_within_3.5_Å_xyz": "O 0.00 0.00 0.00; Ga 1.69 0.63 0.29; Ga -0.61 1.34 -1.26; In -1.64 -0.08 1.28; O 1.43 1.72 -1.19; O -2.24 1.20 -0.28; O 0.75 -2.87 0.03; O -0.55 -1.38 2.57; O -1.01 0.34 -2.78; O 2.92 -0.72 0.03; O 2.17 1.17 1.97; Ga 0.29 -2.67 -1.74; O -0.57 2.09 2.36; O -1.48 -2.24 -1.83; Ga 2.38 -2.35 0.65; O -2.67 -2.11 0.79"}, "cell's_gap_eV": {"r²SCAN": 2.15, "HSE06": 3.26, "DD-PBE0": 4.45, "HISS": 4.27, "HSE06, relaxed": 3.32}, "calculated_static_permittivity_in_the_correction": 11.8, "charges": [{"charge": "+2", "starting_structures": "29, of which 2 went to another place or bonding", "film's_change": {"furthest_move": "O by 1.62 Å", "move_over_0.5_Å": "2 O", "bonds_broken": "1 In–O and 2 Ga–O", "bonds_made": "1 Ga–O"}, "atoms_within_3.5_Å_xyz": "O 0.12 0.84 1.62; Ga 1.61 0.80 0.55; O 1.09 1.36 -1.14; In -1.69 -0.17 1.37; Ga -0.75 1.53 -1.50; O -2.07 1.15 -0.26; O 0.65 -2.67 0.05; O 2.73 -0.60 0.00; O -1.05 0.33 -2.85; O -0.64 -1.55 2.58; Ga 0.25 -2.68 -1.76; O -1.52 -2.19 -1.81; Ga 2.32 -2.24 0.69; O -2.69 -2.10 0.78", "formation_energy_eV": {"r²SCAN": 4.35, "HSE06": 4.56, "DD-PBE0": 5.59, "HISS": 5.52, "HSE06, relaxed": 4.69}, "of_which_the_images'_correction_in_r²SCAN_eV": 0.35, "a_lower_form_one_hop_away": {"hop": "the vacancy moves", "barrier_in_r²SCAN_eV": 0.28, "formation_energy_eV": {"r²SCAN": 3.68, "HSE06": 3.88, "DD-PBE0": 4.91, "HISS": 4.87, "HSE06, relaxed": 3.98}}}, {"charge": "+1", "starting_structures": "2, of which 1 gave electrons to the conduction band", "trapped_electrons": {"of_the_highest_filled_level": "Ga with 3 O has 27% (and gains 0.43 e), In with 4 O has 15% (and gains 0.26 e)", "closest_of_those_metals": "Ga–In at 3.02 Å, against 3.54 in the perfect film"}, "film's_change": {"furthest_move": "O by 0.45 Å"}, "trapped_electrons'_Kohn–Sham_level_eV": {"r²SCAN": -1.59, "HSE06": -2.28, "DD-PBE0": -3.35, "HISS": -2.97, "HSE06, relaxed": -2.27}, "formation_energy_eV": {"r²SCAN": 4.51, "HSE06": 4.61, "DD-PBE0": 5.2, "HISS": 5.39, "HSE06, relaxed": 4.65}, "of_which_the_images'_correction_in_r²SCAN_eV": 0.14}, {"charge": "0", "starting_structures": "31", "trapped_electrons": {"of_the_highest_filled_level": "Ga with 3 O has 25% (and gains 0.69 e), In with 4 O has 16% (and gains 0.47 e)", "closest_of_those_metals": "Ga–In at 2.66 Å, against 3.54 in the perfect film"}, "film's_change": {"furthest_move": "In by 0.60 Å", "move_over_0.5_Å": "1 In", "bonds_broken": "1 In–O"}, "atoms_within_3.5_Å_xyz": "Ga 1.36 0.47 0.48; In -1.12 0.20 1.39; O 1.17 1.45 -1.17; Ga -0.69 1.54 -1.51; O -2.03 1.22 -0.29; O 0.71 -2.76 0.01; O 2.82 -0.66 0.08; O -0.56 -1.47 2.60; O -1.04 0.33 -2.86; O 2.17 1.21 2.03; Ga 0.26 -2.67 -1.78; O -1.51 -2.21 -1.84; O -0.54 2.13 2.47; Ga 2.36 -2.33 0.66", "trapped_electrons'_Kohn–Sham_level_eV": {"r²SCAN": -1.35, "HSE06": -2.03, "DD-PBE0": -3.07, "HISS": -2.63, "HSE06, relaxed": -2.08}, "formation_energy_eV": {"r²SCAN": 3.49, "HSE06": 3.25, "DD-PBE0": 3.33, "HISS": 3.61, "HSE06, relaxed": 3.25}}], "level_(+2/0)_from_the_conduction_edge_eV": {"r²SCAN": -0.43, "HSE06": -0.65, "DD-PBE0": -1.13, "HISS": -0.95, "HSE06, relaxed": -0.72}, "that_level_with_the_lower_forms_one_hop_away_eV": {"r²SCAN": -0.1, "HSE06": -0.32, "DD-PBE0": -0.79, "HISS": -0.63, "HSE06, relaxed": -0.36}, "stable_charge_at_the_conduction_edge,_before_any_hop": {"r²SCAN": "0", "HSE06": "0", "DD-PBE0": "0", "HISS": "0", "HSE06, relaxed": "0"}, "those_methods_agree_on_it": true, "levels_with_every_charge_at_the_chosen_site_eV": {"(+2/+1)": {"r²SCAN": 0.16, "HSE06": 0.05, "DD-PBE0": -0.39, "HISS": -0.13, "HSE06, relaxed": -0.04}, "(+1/0)": {"r²SCAN": -1.03, "HSE06": -1.36, "DD-PBE0": -1.87, "HISS": -1.78, "HSE06, relaxed": -1.4}}, "correlation_energy_U_there,_the_second_electron's_level_less_the_first's_eV": {"r²SCAN": -1.18, "HSE06": -1.41, "DD-PBE0": -1.47, "HISS": -1.64, "HSE06, relaxed": -1.36}, "repeats": [{"method": "Exact exchange with RPA correlation in our DFT code, on r²SCAN's orbitals, with a screening cutoff of 200 eV and at the same k-point and structures. The program warns of so coarse a mesh, but in one InGaZnO₄ cell a 2×2×2 one moved a level and two barriers by under 0.01 eV (about 1% of a barrier). The gap and the edge are G₀W₀'s, on r²SCAN, with a 2×2×2 mesh and a screening cutoff of 100 eV, and the images' correction is r²SCAN's.", "cell's_gap_eV": 3.88, "level_(+2/0)_from_the_conduction_edge_eV": -1.12}], "notes": ["At charge +1, the program warns of unconfirmed_state in r²SCAN, HSE06, DD-PBE0 and relaxed HSE06."], "note_on_the_runs": "A run of rough relaxations has up to four, with the time of all and the steps of the longest.", "run_times": ["rough r²SCAN relaxations of a search, in our DFT code, 20 runs (179 to 180 atoms): 42 to 286 s each on 8 vCPUs (AMD EPYC).", "relaxations with a learned potential, and not DFT, 2 runs (179 atoms): 6 s each on one shared H100.", "rough r²SCAN relaxations of a search, in our DFT code, 3 runs (179 to 180 atoms): 149 to 199 s each on 4 vCPUs (AMD EPYC).", "r²SCAN relaxation and single point, in our DFT code, 4 runs (179 to 180 atoms): 201 to 1,190 s each on 8 vCPUs (AMD EPYC, Intel Xeon).", "single points in HSE06, DD-PBE0, HISS, with the search for lower states, in our DFT code, 3 runs (179 to 180 atoms): 40 to 64 s each on one H100.", "HSE06 relaxation and single point, in our DFT code, 3 runs (179 to 180 atoms): 22 to 31 s each on one H100.", "single points in HSE06, DD-PBE0, HISS, with the search for lower states, in our DFT code (179 atoms): 6,405 s on 16 vCPUs (AMD EPYC).", "HSE06 relaxation and single point, in our DFT code (179 atoms): 4,836 s on 16 vCPUs (Intel Xeon).", "the molecule O₂ in each method, in our DFT code (2 atoms): 52 s on one H200.", "r²SCAN force constants by finite differences, in our DFT code (180 atoms): 253 s on 8 vCPUs (AMD EPYC).", "single point with r²SCAN, then GW, in our DFT code (180 atoms): 47 s on one H100.", "single point with r²SCAN, then the RPA, in our DFT code, 2 runs (179 atoms): 98 to 111 s each on one H100.", "single points in r²SCAN, HSE06, DD-PBE0, HISS, with the search for lower states, in our DFT code (180 atoms): 133 s on one H100.", "single points in HSE06, with the search for lower states, in our DFT code (180 atoms): 40 s on one H100."]}